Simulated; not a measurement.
{"formula": "Sc2Pd6B", "space_group": "R-3m", "property": "plasma frequency and Fermi velocity", "method": {"name": "r²SCAN", "program": "The DFT code and BoltzTraP2 26.3.1", "known_error": "In our tests on 28 metals, its plasma frequencies missed the measured ones by 13% in the median and were mostly too high, most of all in the magnets Fe and FeSn, at 1.7 and 2.6 times the measured."}, "notes": ["BoltzTraP2 interpolated the bands from 417 irreducible k-points. The sums over the Fermi surface are at 300 K, without spin–orbit coupling. The plasma frequency is Drude's, unscreened. All electrons are taken to have one mean free path λ, which isn't calculated. Correlations that make electrons heavier are left out."], "values": {"plasma_frequency_eV": 3.15, "rms_fermi_velocity_1e5_m_per_s": 4.12, "resistivity_times_mean_free_path_1e-16_ohm_m2": 21.9, "lowest_plasma_frequency_eV": 2.74, "highest_plasma_frequency_eV": 3.83, "resistivity_times_mean_free_path_along_best_axis_1e-16_ohm_m2": 15.0, "resistivity_times_mean_free_path_along_worst_axis_1e-16_ohm_m2": 28.5}, "structure": {"cell": {"a": 5.66, "c": 14.577}, "sites": [["Sc", "6c", 0, 0, 0.2523], ["Pd", "18h", 0.1638, 0.8362, 0.5795], ["B", "3a", 0, 0, 0]], "relaxed_in": "r²SCAN", "starting_structure": "a calculated one from the Alexandria database"}, "ground_state": {"method": "r²SCAN", "program": "dft", "energy_above_hull_meV_per_atom": 0, "magnetic_order": "none"}, "notes_on_the_results": {"notes": ["The plasma frequency is 2.74 eV in the ab plane and 3.83 along c, with a root mean square of 3.15. On their own k-mesh, these sums have 0.34 states per eV and atom at the Fermi level.", "The resistivity times λ is 28.5 × 10⁻¹⁶ Ω m² in the ab plane and 15.0 along c, with a harmonic mean of 21.9."]}, "run_times": {"this_property": ["r²SCAN single point with band energies (9 atoms, 7×7×7 k-mesh, bands at 65 k-points): 13 s on 4 vCPUs (AMD EPYC).", "r²SCAN single point with band energies, 4 runs (9 atoms, 7×7×7 k-mesh): from 9 s (bands at 189 k-points) to 17 s (bands at 320 k-points) on 16 vCPUs (AMD EPYC), summing to 50 s.", "BoltzTraP2, band interpolation and Boltzmann transport, 3 runs (9 atoms, 6 bands): from 3 s (65 irreducible k-points) to 5 s (417 irreducible k-points) on 4 vCPUs (AMD EPYC), summing to 11 s.", "Together these used 15 vCPU-minutes."]}}